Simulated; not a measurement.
{"formula": "OsBr6Cl2", "space_group": "P2_1/c", "property": "relaxed structure and formation energy", "method": {"name": "r²SCAN+rVV10", "program": "dft", "known_error": "On layered crystals in our tests, it missed measured formation enthalpies by 0.08 eV per atom and volumes by 1.9% on average. Its competing phases and elements may have used any of our builds. Put on one zero, their energies agreed within 0.13 meV per atom in nine of ten, but about one magnetic run in fifty ended in another state."}, "notes": ["The values with spin–orbit coupling rest on a further run, with no atom moved and the spins started along c. All the others leave it out.", "The hull is built from a list of measured and predicted phases of these elements, in the same method. Most of those were relaxed by a learned potential and then loosely by DFT, which in a few left the potential's cell as it was.", "In our tests the cohesive energies of 22 transition metals missed by 0.4 eV per atom on average, and a compound carries its elements' errors in proportion.", "A label such as Br1 counts that element's sites, in the structure's order.", "The formation energy is relative to hcp Os, solid Br₂ and Cl₂ molecules.", "Our list of phases has no other structure of this formula, so none was compared.", "Its gap is called direct or indirect in the zone of the magnetic cell, which is twice as large as the crystal's primitive cell and folds its bands.", "Without a U, the gap in r²SCAN+rVV10 of a compound with moments on an open d shell can be several times too narrow.", "The magnetic orders were compared without spin–orbit coupling, which is strong on Os, and can change which is lowest.", "r²SCAN+rVV10 can choose the wrong magnetic order, or give one to a crystal that really has none."], "caution": "Some of these results are doubtful; see the notes after them.", "values": {"formation_energy_eV_per_atom": -0.239, "energy_above_hull_meV_per_atom": 27, "cohesive_energy_eV_per_atom": 2.47, "band_gap_eV": 0.38, "gap_is_direct": false, "least_direct_gap_eV": 0.42, "density_g_per_cm3": 4.77, "volume_Å3_per_atom": 28.62, "magnetic_order": "antiferromagnetic", "kind_of_order_is_decided_in_this_method": true, "net_moment_μB_per_formula_unit": 0.0, "formation_energy_with_spin_orbit_eV_per_atom": -0.24, "band_gap_with_spin_orbit_eV": 0.28, "dimensions_of_bonding": 2, "is_polar": false, "nearest_neighbours_Å": {"Os–Cl": 2.27, "Os–Br": 2.5, "Br–Br": 2.54}, "neighbours": {"Os": "2 Cl at 2.27 Å (180° apart) and 4 Br (2 at 2.50 and 2 at 2.51 Å) [OsCl₂Br₄ octahedron]", "Br1": "1 Os at 2.50 Å and 1 Br at 2.54 Å (Os–Br–Br 111°)", "Br2": "1 Os at 2.51 Å and 1 Br at 2.57 Å (Os–Br–Br 113°)", "Br3": "2 Br at 2.54 and 2.57 Å (178° apart)", "Cl": "1 Os at 2.27 Å"}, "lowest_mixture_of_other_formulas": [{"formula": "OsBr5", "space_group": "P-1", "share_of_atoms": 0.333, "formation_energy_eV_per_atom": -0.213, "structure_is_from": "OQMD"}, {"formula": "OsBrCl4", "space_group": "P-1", "share_of_atoms": 0.333, "formation_energy_eV_per_atom": -0.584, "structure_is_from": "OQMD"}, {"formula": "Br2", "share_of_atoms": 0.333}], "energy_above_that_mixture_meV_per_atom": 27}, "structure": {"cell": {"a": 7.094, "b": 7.183, "c": 10.58, "beta": 107.14}, "sites": [["Os", "2a", 0, 0, 0], ["Br", "4e", 0.1884, 0.2002, 0.534], ["Br", "4e", 0.3029, 0.6869, 0.5094], ["Br", "4e", 0.4466, 0.1907, 0.7594], ["Cl", "4e", 0.0493, 0.533, 0.7208]], "relaxed_in": "r²SCAN+rVV10", "before_relaxation": {"source": "a calculated one from the Alexandria database", "space_group": "P2_1/c", "cell": {"a": 7.841, "b": 7.789, "c": 11.716, "beta": 114.74}, "sites": [["Os", "2a", 0, 0, 0], ["Br", "4e", 0.1744, 0.22, 0.537], ["Br", "4e", 0.2858, 0.6702, 0.5203], ["Br", "4e", 0.4505, 0.1959, 0.7545], ["Cl", "4e", 0.0721, 0.5291, 0.7097]]}}, "notes_on_the_results": {"notes": ["DFT reaches this structure both by itself and after a learned potential has taken the relaxation's first steps. No distortion of lower symmetry was looked for, except any that an order of spins or orbitals brings, so the crystal may be unstable against one.", "The strongest bonds, judged by their lengths, form layers, and the shortest contact between those is Br–Cl at 3.58 Å.", "Spin–orbit coupling changes the gap by at most a third, and on average narrows the direct gaps by under a third of the least one, so the bands are taken not to be inverted by it. Its band edges weren't searched for again with spin–orbit coupling, so its gap with that may be too wide."]}, "run_times": {"relaxation_and_ground_state": ["The learned potential PET-MAD, first guess at the structure, which DFT may not use (18 atoms): 11 s on 4 vCPUs (AMD EPYC).", "r²SCAN+rVV10 single point, 21 runs (spin-polarised): from 5 s (18 atoms, 36 k-points, light settings) to 42 s (18 atoms, 96 k-points) on 16 vCPUs, summing to 5.3 min.", "r²SCAN+rVV10 single point (18 atoms, 36 k-points, light settings): 19 s on 4 vCPUs (Intel Xeon).", "r²SCAN+rVV10 relaxation, 6 runs (spin-polarised): from 10 s (18 atoms, 24 k-points, 2 steps) to 28 s (18 atoms, 90 k-points, 2 steps) on 16 vCPUs, summing to 1.8 min.", "r²SCAN+rVV10 single point with band energies, 3 runs (36 atoms, spin-polarised): from 24 s (12 k-points, bands at 14 k-points) to 82 s (40 k-points, bands at 16 k-points) on 16 vCPUs (Intel Xeon), summing to 3.1 min.", "r²SCAN+rVV10+SOC single point with band energies (36 atoms, 12 k-points, bands at 14 k-points): 1.8 min on 16 vCPUs (Intel Xeon).", "Together these used 3.2 vCPU-hours."]}}